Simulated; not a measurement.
{"material": "amorphous Si₀.₈Ga₀.₂O₁.₉ on InAs", "family": "amorphous insulators on silicon, germanium and other cubic channels", "design": {"channel": "InAs", "host": "Si", "guest": "Ga", "share": 0.2, "nitrogen": 0}, "what": "one periodic stack of amorphous Si₀.₈Ga₀.₂O₁.₉ and InAs(001), with two interfaces", "formula": "Ga12In48As40O126Si48", "method": "A stack is periodic, with two abrupt interfaces on InAs(001), and has no native oxide, interlayer, hydrogen or fixed charge. Both of the channel's faces end in In. The insulator has just enough extra anions to take the electrons of the faces' cut bonds. The insulator was melted and quenched between the faces by the learned potential PET-MAD, with every mass set to 25 u, under restraints that keep the channel whole, its back bonds free of anions, the anions apart and the film unpolarised. Then r²SCAN relaxed it for up to about eight steps at one k-point, with the channel's inner planes held, and lined up the two sides by the potentials at their atoms. The insulator's edges are medians over 6 cells of the glass alone, which PET-MAD quenched and r²SCAN relaxed. They are from PBE0 with 1/ε∞ of exact exchange, in one snapshot of PET-MAD's zero-point and 300 K vibrations. The channel's edges are HSE06's at r²SCAN's lattice, with the valence edge raised as spin–orbit coupling raises r²SCAN's. The code is our DFT code, but for the channel's lattice and spin–orbit shift and the glass's ε∞, which are VASP's.", "check_against_measurements": {"summary": "This method failed its check, against internal photoemission from one group on 12 channels and photoemission from seven groups on silicon. Between channels, a change in the insulator's conduction edge over the channel's valence edge was 0.68 eV off (root mean square), where 0.5 was allowed and predicting no change gives 0.70. A change of insulator was 0.69 eV off for electrons, against 0.64, and 0.87 for holes, against 0.92. Without silica, both were about twice as far off as predicting no change. Against internal photoemission, the conduction edges of insulators other than silica lay 0.5 eV too low on silicon, on average, and 0.5 eV too high on germanium. Barriers for holes were 0.7 eV too high on average, and Al₂O₃'s and HfO₂'s on silicon 0.9 to 2.3 eV too high. Nine of the alloy channels weren't compared, SiGe among them. The channel's gap, which the barrier for electrons subtracts, is unchecked, as are the density, the permittivity and the bonds.", "properties": {}}, "caveats": ["The potential feels no long-range field, and it sets where the ions near the interface end up, and so the interface's dipole. Melting eight pairs again in r²SCAN moved their mean barriers by up to 0.7 eV, and the standard errors leave that out.", "A stack has a gap if r²SCAN gives it over 0.3 eV at its one k-point. The others are averaged in, and the mean is unsound if they are the majority.", "By our own rule, a cell is partly crystallised if its cations' strongest Bragg peak is over half a perfect crystal's. Glassy ones have 0.15 to 0.4 of it, and some lie between.", "The hybrid's gaps of these glasses can miss those of real films by about 2 eV either way. Silica's is 9.9 eV against a measured 8.9 (Afanas'ev and Stesmans, 2000)."], "this_stack": {"electron_barrier_ev": 4.555, "hole_barrier_ev": 3.427, "r2scan_gap_at_one_k_point_ev": 1.075}, "mean_of_all_stacks": {"electron_barrier_ev": 4.31, "hole_barrier_ev": 3.673, "percent_with_a_gap": 90.0}, "partly_crystallised": false, "strongest_bragg_peak_of_the_cations": 0.146, "mean_atom_of_the_channel_faces": {"bonds_to_insulator_anions": 2.438, "bonds_to_insulator_cations": 0.312, "bonds_along_the_face": 0.125, "share_with_under_four_bonds": 0.062}, "largest_force_left_ev_angstrom": 0.11, "quench_ps": 13.8, "structure_from_learned_potential": {"lattice_angstrom": [[12.219, 0.0, 0.0], [0.0, 12.219, 0.0], [0.0, 0.0, 34.576]], "sites_fractional": [["In", 0.0419, 0.0123, 0.4346], ["In", 0.2662, 0.2721, 0.4341], ["In", 0.026, 0.5537, 0.4436], ["In", 0.2599, 0.7606, 0.4516], ["In", 0.5523, 0.0519, 0.4508], ["In", 0.7466, 0.2239, 0.4407], ["In", 0.499, 0.4941, 0.4295], ["In", 0.826, 0.7771, 0.4523], ["As", 0.1188, 0.3921, 0.3991], ["As", 0.3948, 0.1334, 0.3983], ["As", 0.1495, 0.8716, 0.3948], ["As", 0.3871, 0.6523, 0.3971], ["As", 0.6419, 0.3742, 0.393], ["As", 0.8936, 0.1324, 0.3964], ["As", 0.6438, 0.8872, 0.4072], ["As", 0.8839, 0.642, 0.396], ["In", 0.0072, 0.2617, 0.3523], ["In", 0.2649, 0.0129, 0.3535], ["In", 0.0118, 0.7618, 0.351], ["In", 0.2584, 0.5131, 0.355], ["In", 0.5072, 0.2565, 0.3515], ["In", 0.7544, 0.0035, 0.3554], ["In", 0.5193, 0.7728, 0.3552], ["In", 0.7559, 0.5081, 0.3519], ["As", 0.125, 0.125, 0.3092], ["As", 0.375, 0.375, 0.3092], ["As", 0.125, 0.625, 0.3092], ["As", 0.375, 0.875, 0.3092], ["As", 0.625, 0.125, 0.3092], ["As", 0.875, 0.375, 0.3092], ["As", 0.625, 0.625, 0.3092], ["As", 0.875, 0.875, 0.3092], ["In", 0.0, 0.0, 0.265], ["In", 0.25, 0.25, 0.265], ["In", 0.0, 0.5, 0.265], ["In", 0.25, 0.75, 0.265], ["In", 0.5, 0.0, 0.265], ["In", 0.75, 0.25, 0.265], ["In", 0.5, 0.5, 0.265], ["In", 0.75, 0.75, 0.265], ["As", 0.125, 0.375, 0.2209], ["As", 0.375, 0.125, 0.2209], ["As", 0.125, 0.875, 0.2209], ["As", 0.375, 0.625, 0.2209], ["As", 0.625, 0.375, 0.2209], ["As", 0.875, 0.125, 0.2209], ["As", 0.625, 0.875, 0.2209], ["As", 0.875, 0.625, 0.2209], ["In", 0.0, 0.25, 0.1767], ["In", 0.25, 0.0, 0.1767], ["In", 0.0, 0.75, 0.1767], ["In", 0.25, 0.5, 0.1767], ["In", 0.5, 0.25, 0.1767], ["In", 0.75, 0.0, 0.1767], ["In", 0.5, 0.75, 0.1767], ["In", 0.75, 0.5, 0.1767], ["As", 0.125, 0.125, 0.1325], ["As", 0.375, 0.375, 0.1325], ["As", 0.125, 0.625, 0.1325], ["As", 0.375, 0.875, 0.1325], ["As", 0.625, 0.125, 0.1325], ["As", 0.875, 0.375, 0.1325], ["As", 0.625, 0.625, 0.1325], ["As", 0.875, 0.875, 0.1325], ["In", 0.9891, 0.0098, 0.0885], ["In", 0.2449, 0.252, 0.0899], ["In", 0.0018, 0.5001, 0.0916], ["In", 0.2488, 0.7497, 0.0902], ["In", 0.5062, 0.9916, 0.0904], ["In", 0.753, 0.2491, 0.0889], ["In", 0.4969, 0.5065, 0.0905], ["In", 0.738, 0.7607, 0.0891], ["As", 0.1177, 0.3767, 0.0461], ["As", 0.3692, 0.1134, 0.0518], ["As", 0.1147, 0.8759, 0.0474], ["As", 0.377, 0.6332, 0.0468], ["As", 0.6276, 0.3823, 0.0481], ["As", 0.865, 0.1266, 0.0394], ["As", 0.6071, 0.8664, 0.0406], ["As", 0.8682, 0.6236, 0.0522], ["In", 0.9967, 0.258, 0.9988], ["In", 0.2327, 0.0072, 0.0069], ["In", 0.998, 0.7365, 0.0103], ["In", 0.2779, 0.4747, 0.0112], ["In", 0.5032, 0.2377, 0.0165], ["In", 0.7178, 0.0055, 0.9993], ["In", 0.4605, 0.7615, 0.9897], ["In", 0.7595, 0.4997, 0.0054], ["Ga", 0.4777, 0.7982, 0.5586], ["Si", 0.6258, 0.9147, 0.7826], ["O", 0.6159, 0.8947, 0.8802], ["O", 0.4702, 0.1046, 0.8392], ["Si", 0.3871, 0.3179, 0.6567], ["O", 0.8683, 0.6441, 0.9125], ["O", 0.0025, 0.5466, 0.5475], ["O", 0.316, 0.8152, 0.657], ["Si", 0.3543, 0.1332, 0.8184], ["Si", 0.1709, 0.5838, 0.6703], ["O", 0.6834, 0.7445, 0.6381], ["O", 0.1225, 0.4666, 0.6552], ["O", 0.9272, 0.3918, 0.5952], ["O", 0.1886, 0.5987, 0.4593], ["O", 0.7965, 0.2363, 0.5542], ["O", 0.0064, 0.1393, 0.5855], ["O", 0.2552, 0.294, 0.6534], ["O", 0.4212, 0.0055, 0.9145], ["O", 0.7169, 0.6205, 0.9681], ["Si", 0.3906, 0.0104, 0.532], ["O", 0.8695, 0.8599, 0.7996], ["O", 0.8432, 0.9741, 0.8657], ["O", 0.4671, 0.5975, 0.7178], ["Si", 0.8074, 0.3464, 0.5284], ["Ga", 0.7165, 0.7906, 0.5499], ["Ga", 0.5094, 0.5748, 0.5224], ["Si", 0.9947, 0.064, 0.5481], ["O", 0.4493, 0.35, 0.6175], ["O", 0.1208, 0.3363, 0.7128], ["Si", 0.8551, 0.3762, 0.7917], ["Si", 0.3981, 0.3285, 0.9383], ["O", 0.5608, 0.4755, 0.4857], ["O", 0.327, 0.3224, 0.5606], ["O", 0.9965, 0.1946, 0.7491], ["Si", 0.7986, 0.3678, 0.9287], ["O", 0.7412, 0.4301, 0.8029], ["O", 0.2216, 0.0288, 0.9413], ["Si", 0.0537, 0.9363, 0.6659], ["Si", 0.3212, 0.7393, 0.8773], ["O", 0.5864, 0.9574, 0.6296], ["Si", 0.3215, 0.9388, 0.9315], ["O", 0.6115, 0.0847, 0.694], ["Si", 0.8288, 0.972, 0.8194], ["O", 0.0102, 0.7534, 0.5511], ["Ga", 0.52, 0.0186, 0.876], ["O", 0.9076, 0.0613, 0.7995], ["Si", 0.7187, 0.0183, 0.7089], ["Si", 0.2884, 0.5278, 0.4799], ["O", 0.9317, 0.399, 0.7532], ["O", 0.3206, 0.4042, 0.8376], ["Si", 0.1338, 0.3377, 0.6652], ["O", 0.6008, 0.9004, 0.5597], ["O", 0.253, 0.5625, 0.7075], ["O", 0.8132, 0.6754, 0.5458], ["O", 0.7001, 0.3241, 0.6158], ["O", 0.1144, 0.3563, 0.5614], ["O", 0.6699, 0.5728, 0.6816], ["O", 0.2185, 0.2608, 0.5], ["O", 0.0229, 0.7235, 0.8168], ["O", 0.44, 0.0902, 0.7362], ["O", 0.4008, 0.414, 0.6882], ["O", 0.8061, 0.8699, 0.5892], ["O", 0.5218, 0.3891, 0.8093], ["O", 0.3436, 0.4293, 0.4537], ["Si", 0.915, 0.7396, 0.7901], ["O", 0.6548, 0.1157, 0.587], ["Si", 0.743, 0.212, 0.5968], ["Si", 0.3921, 0.3733, 0.7986], ["O", 0.8373, 0.1675, 0.6271], ["O", 0.7897, 0.9558, 0.9507], ["O", 0.6075, 0.1372, 0.98], ["O", 0.1841, 0.1018, 0.4546], ["O", 0.1231, 0.5393, 0.8298], ["O", 0.7296, 0.0665, 0.4745], ["O", 0.8539, 0.3847, 0.9722], ["O", 0.34, 0.8921, 0.9763], ["Si", 0.1151, 0.668, 0.8427], ["O", 0.2436, 0.5031, 0.9555], ["Ga", 0.954, 0.8508, 0.5881], ["O", 0.8263, 0.248, 0.7901], ["Si", 0.2971, 0.7451, 0.6172], ["O", 0.1022, 0.351, 0.8669], ["O", 0.416, 0.7264, 0.598], ["O", 0.579, 0.7043, 0.5353], ["O", 0.2185, 0.8027, 0.5861], ["O", 0.0356, 0.6669, 0.9611], ["Si", 0.4798, 0.0981, 0.6912], ["Si", 0.6134, 0.185, 0.9355], ["Si", 0.6177, 0.4646, 0.7919], ["O", 0.0039, 0.8659, 0.7022], ["O", 0.5765, 0.2258, 0.4577], ["O", 0.0606, 0.1192, 0.5129], ["Ga", 0.2559, 0.2997, 0.8647], ["O", 0.3062, 0.6216, 0.8973], ["O", 0.7106, 0.2715, 0.9329], ["O", 0.4599, 0.4984, 0.5629], ["Si", 0.2233, 0.353, 0.5358], ["O", 0.7576, 0.8617, 0.5026], ["O", 0.4173, 0.4429, 0.9174], ["Si", 0.0695, 0.4214, 0.8244], ["Si", 0.3496, 0.5521, 0.9333], ["O", 0.3856, 0.3355, 0.9854], ["O", 0.6564, 0.678, 0.745], ["O", 0.0722, 0.6604, 0.6861], ["O", 0.7426, 0.3285, 0.4879], ["O", 0.9961, 0.0532, 0.6573], ["Si", 0.742, 0.6091, 0.9224], ["O", 0.3131, 0.0309, 0.7926], ["O", 0.4544, 0.0597, 0.4963], ["O", 0.2384, 0.6342, 0.6342], ["Si", 0.0203, 0.3624, 0.906], ["Si", 0.7555, 0.6477, 0.6561], ["Si", 0.9962, 0.4166, 0.5575], ["Si", 0.3926, 0.9843, 0.7584], ["O", 0.6356, 0.0912, 0.9035], ["O", 0.1808, 0.968, 0.6758], ["O", 0.8729, 0.0357, 0.5318], ["O", 0.8571, 0.7032, 0.6807], ["O", 0.8071, 0.5669, 0.6253], ["O", 0.2348, 0.7289, 0.8413], ["O", 0.6082, 0.5866, 0.8108], ["O", 0.2287, 0.4714, 0.5162], ["Ga", 0.7421, 0.9686, 0.9024], ["O", 0.066, 0.2731, 0.9377], ["O", 0.6986, 0.9977, 0.8099], ["O", 0.3602, 0.451, 0.7624], ["O", 0.7373, 0.4765, 0.9134], ["Si", 0.3055, 0.9249, 0.6817], ["O", 0.8947, 0.326, 0.8997], ["Ga", 0.7174, 0.887, 0.6358], ["Si", 0.5738, 0.0111, 0.5878], ["O", 0.9118, 0.9336, 0.4648], ["O", 0.0721, 0.674, 0.887], ["Si", 0.971, 0.7357, 0.7015], ["O", 0.4968, 0.2447, 0.9292], ["O", 0.0385, 0.2593, 0.6485], ["Si", 0.6822, 0.6816, 0.7907], ["O", 0.2648, 0.0629, 0.5302], ["O", 0.6755, 0.9256, 0.7399], ["O", 0.938, 0.4178, 0.8267], ["Si", 0.5642, 0.7792, 0.899], ["Si", 0.0411, 0.3195, 0.7484], ["O", 0.5432, 0.8139, 0.9428], ["O", 0.2787, 0.84, 0.9045], ["O", 0.8111, 0.6607, 0.801], ["O", 0.9407, 0.6562, 0.4847], ["O", 0.38, 0.8782, 0.5305], ["O", 0.7831, 0.957, 0.6753], ["Ga", 0.7833, 0.4418, 0.6012], ["O", 0.3707, 0.2435, 0.7925], ["O", 0.4506, 0.0435, 0.5732], ["O", 0.2601, 0.1596, 0.851], ["Ga", 0.1499, 0.8324, 0.5423], ["O", 0.6436, 0.7996, 0.8052], ["O", 0.9521, 0.7112, 0.7473], ["O", 0.8008, 0.1012, 0.7327], ["Si", 0.9364, 0.6535, 0.5327], ["O", 0.4307, 0.6161, 0.9613], ["O", 0.4944, 0.9285, 0.7818], ["O", 0.1716, 0.8425, 0.4915], ["O", 0.3285, 0.9051, 0.7286], ["O", 0.7497, 0.4492, 0.5487], ["Ga", 0.1867, 0.1766, 0.944], ["O", 0.6565, 0.6817, 0.8967], ["O", 0.3793, 0.6177, 0.4931], ["O", 0.0318, 0.851, 0.6313], ["Si", 0.4495, 0.3697, 0.5713], ["Si", 0.5992, 0.5805, 0.72], ["O", 0.0212, 0.4872, 0.9194], ["O", 0.4, 0.0114, 0.669], ["Si", 0.3688, 0.5068, 0.7189], ["Si", 0.9977, 0.62, 0.92], ["O", 0.1456, 0.158, 0.9946], ["O", 0.6124, 0.4676, 0.7453], ["O", 0.0503, 0.948, 0.5593], ["Si", 0.8807, 0.1476, 0.7656], ["O", 0.9369, 0.365, 0.5184], ["O", 0.1118, 0.349, 0.7886], ["Si", 0.1875, 0.1283, 0.5003], ["O", 0.4529, 0.2152, 0.6737], ["O", 0.4535, 0.7578, 0.8727], ["Si", 0.8153, 0.9826, 0.4939], ["Ga", 0.5863, 0.3267, 0.4976], ["O", 0.5351, 0.2999, 0.5453], ["Si", 0.9688, 0.1581, 0.6303], ["O", 0.2846, 0.2735, 0.9195]]}, "structure_after_r2scan": {"lattice_angstrom": [[12.219, 0.0, 0.0], [0.0, 12.219, 0.0], [0.0, 0.0, 34.576]], "sites_fractional": [["In", 0.0335, 0.9903, 0.4309], ["In", 0.2626, 0.2462, 0.4354], ["In", 0.0452, 0.5407, 0.4402], ["In", 0.2959, 0.7365, 0.4695], ["In", 0.5441, 0.0271, 0.4451], ["In", 0.7414, 0.199, 0.4393], ["In", 0.4994, 0.475, 0.4315], ["In", 0.8479, 0.7403, 0.4597], ["As", 0.1246, 0.3755, 0.3989], ["As", 0.3891, 0.1187, 0.3955], ["As", 0.1568, 0.8489, 0.3983], ["As", 0.3923, 0.6442, 0.4026], ["As", 0.644, 0.3628, 0.3934], ["As", 0.8913, 0.1191, 0.3948], ["As", 0.6427, 0.8691, 0.4048], ["As", 0.889, 0.6298, 0.3968], ["In", 0.003, 0.2556, 0.3523], ["In", 0.2516, 0.999, 0.3545], ["In", 0.0112, 0.7616, 0.3527], ["In", 0.2586, 0.5106, 0.357], ["In", 0.5019, 0.2515, 0.3521], ["In", 0.7469, 0.9943, 0.355], ["In", 0.5142, 0.7663, 0.3555], ["In", 0.752, 0.5036, 0.3529], ["As", 0.125, 0.125, 0.3092], ["As", 0.375, 0.375, 0.3092], ["As", 0.125, 0.625, 0.3092], ["As", 0.375, 0.875, 0.3092], ["As", 0.625, 0.125, 0.3092], ["As", 0.875, 0.375, 0.3092], ["As", 0.625, 0.625, 0.3092], ["As", 0.875, 0.875, 0.3092], ["In", 0.0, 0.0, 0.265], ["In", 0.25, 0.25, 0.265], ["In", 0.0, 0.5, 0.265], ["In", 0.25, 0.75, 0.265], ["In", 0.5, 0.0, 0.265], ["In", 0.75, 0.25, 0.265], ["In", 0.5, 0.5, 0.265], ["In", 0.75, 0.75, 0.265], ["As", 0.125, 0.375, 0.2209], ["As", 0.375, 0.125, 0.2209], ["As", 0.125, 0.875, 0.2209], ["As", 0.375, 0.625, 0.2209], ["As", 0.625, 0.375, 0.2209], ["As", 0.875, 0.125, 0.2209], ["As", 0.625, 0.875, 0.2209], ["As", 0.875, 0.625, 0.2209], ["In", 0.0, 0.25, 0.1767], ["In", 0.25, 0.0, 0.1767], ["In", 0.0, 0.75, 0.1767], ["In", 0.25, 0.5, 0.1767], ["In", 0.5, 0.25, 0.1767], ["In", 0.75, 0.0, 0.1767], ["In", 0.5, 0.75, 0.1767], ["In", 0.75, 0.5, 0.1767], ["As", 0.125, 0.125, 0.1325], ["As", 0.375, 0.375, 0.1325], ["As", 0.125, 0.625, 0.1325], ["As", 0.375, 0.875, 0.1325], ["As", 0.625, 0.125, 0.1325], ["As", 0.875, 0.375, 0.1325], ["As", 0.625, 0.625, 0.1325], ["As", 0.875, 0.875, 0.1325], ["In", 0.9908, 0.0066, 0.0873], ["In", 0.2486, 0.2479, 0.0885], ["In", 0.0027, 0.4986, 0.0902], ["In", 0.2502, 0.7475, 0.0894], ["In", 0.5089, 0.9885, 0.0887], ["In", 0.7537, 0.2471, 0.0875], ["In", 0.4997, 0.5025, 0.0894], ["In", 0.7398, 0.7585, 0.0876], ["As", 0.1213, 0.3736, 0.0442], ["As", 0.3686, 0.1054, 0.0488], ["As", 0.1123, 0.8673, 0.0453], ["As", 0.3762, 0.6271, 0.0451], ["As", 0.6243, 0.3747, 0.0451], ["As", 0.8638, 0.1202, 0.0372], ["As", 0.6049, 0.8578, 0.0378], ["As", 0.865, 0.6166, 0.0489], ["In", 0.0045, 0.2459, 0.9985], ["In", 0.2346, 0.9923, 0.0035], ["In", 0.9964, 0.7271, 0.0064], ["In", 0.2808, 0.4683, 0.0064], ["In", 0.5028, 0.2276, 0.0119], ["In", 0.7171, 0.9964, 0.9957], ["In", 0.455, 0.7418, 0.9848], ["In", 0.7547, 0.492, 0.0014], ["Ga", 0.4766, 0.7654, 0.5546], ["Si", 0.6163, 0.8811, 0.7806], ["O", 0.6071, 0.8793, 0.8755], ["O", 0.462, 0.0851, 0.8339], ["Si", 0.3786, 0.282, 0.6571], ["O", 0.8663, 0.6345, 0.9107], ["O", 0.9903, 0.5002, 0.5444], ["O", 0.3261, 0.7884, 0.6548], ["Si", 0.3441, 0.1098, 0.8141], ["Si", 0.1695, 0.5563, 0.6662], ["O", 0.6609, 0.7025, 0.6487], ["O", 0.1268, 0.4368, 0.6505], ["O", 0.9153, 0.359, 0.5975], ["O", 0.2056, 0.5773, 0.458], ["O", 0.7774, 0.1955, 0.5572], ["O", 0.9946, 0.1003, 0.5854], ["O", 0.2468, 0.2584, 0.6543], ["O", 0.4163, 0.9907, 0.9108], ["O", 0.7069, 0.6089, 0.9631], ["Si", 0.3847, 0.9719, 0.5252], ["O", 0.8584, 0.8291, 0.791], ["O", 0.8365, 0.9353, 0.8608], ["O", 0.4739, 0.5652, 0.7133], ["Si", 0.7946, 0.3031, 0.531], ["Ga", 0.7122, 0.755, 0.546], ["Ga", 0.5145, 0.5322, 0.5274], ["Si", 0.9786, 0.027, 0.5476], ["O", 0.4425, 0.2858, 0.6165], ["O", 0.1023, 0.317, 0.7101], ["Si", 0.8421, 0.3433, 0.7911], ["Si", 0.3933, 0.3099, 0.9328], ["O", 0.5582, 0.4412, 0.4872], ["O", 0.3205, 0.2998, 0.5592], ["O", 0.9834, 0.1678, 0.7447], ["Si", 0.7915, 0.3566, 0.9248], ["O", 0.7276, 0.3913, 0.8048], ["O", 0.2171, 0.0127, 0.9373], ["Si", 0.0477, 0.9012, 0.6662], ["Si", 0.3163, 0.7216, 0.8727], ["O", 0.5635, 0.9029, 0.6255], ["Si", 0.3162, 0.9225, 0.9271], ["O", 0.6045, 0.0559, 0.6874], ["Si", 0.8225, 0.938, 0.8145], ["O", 0.0083, 0.7031, 0.5588], ["Ga", 0.5132, 0.0043, 0.8721], ["O", 0.902, 0.0285, 0.7953], ["Si", 0.7063, 0.9867, 0.7061], ["Si", 0.2884, 0.4957, 0.4815], ["O", 0.9134, 0.3698, 0.7515], ["O", 0.3012, 0.3805, 0.8304], ["Si", 0.1261, 0.3085, 0.6635], ["O", 0.5974, 0.8682, 0.5547], ["O", 0.2569, 0.5426, 0.7019], ["O", 0.8136, 0.6477, 0.5315], ["O", 0.6874, 0.2882, 0.6182], ["O", 0.1059, 0.321, 0.5629], ["O", 0.6823, 0.5174, 0.6828], ["O", 0.2097, 0.2255, 0.5018], ["O", 0.0187, 0.707, 0.8134], ["O", 0.4512, 0.0474, 0.7382], ["O", 0.3956, 0.395, 0.6799], ["O", 0.7887, 0.8131, 0.5906], ["O", 0.5056, 0.361, 0.8084], ["O", 0.3468, 0.4004, 0.4548], ["Si", 0.9091, 0.7082, 0.7872], ["O", 0.64, 0.076, 0.5916], ["Si", 0.7291, 0.1739, 0.6006], ["Si", 0.3791, 0.3468, 0.7937], ["O", 0.8293, 0.132, 0.6289], ["O", 0.7829, 0.9447, 0.946], ["O", 0.6058, 0.1266, 0.9747], ["O", 0.1739, 0.0806, 0.453], ["O", 0.1084, 0.518, 0.8248], ["O", 0.7241, 0.0381, 0.4691], ["O", 0.8421, 0.3748, 0.9684], ["O", 0.3345, 0.8737, 0.9715], ["Si", 0.1093, 0.6463, 0.8389], ["O", 0.2372, 0.4806, 0.9506], ["Ga", 0.9372, 0.806, 0.591], ["O", 0.8159, 0.2144, 0.7878], ["Si", 0.2948, 0.7241, 0.615], ["O", 0.0936, 0.3321, 0.8645], ["O", 0.4063, 0.6937, 0.5918], ["O", 0.5803, 0.667, 0.5349], ["O", 0.2243, 0.7994, 0.5856], ["O", 0.0378, 0.6533, 0.9579], ["Si", 0.4733, 0.0694, 0.6928], ["Si", 0.6086, 0.1711, 0.9298], ["Si", 0.607, 0.4307, 0.7925], ["O", 0.9937, 0.8286, 0.7011], ["O", 0.5697, 0.1996, 0.4533], ["O", 0.0529, 0.0761, 0.513], ["Ga", 0.2457, 0.2772, 0.8607], ["O", 0.3026, 0.6067, 0.8945], ["O", 0.6987, 0.2644, 0.9264], ["O", 0.4726, 0.4542, 0.5684], ["Si", 0.2124, 0.3214, 0.5362], ["O", 0.7515, 0.834, 0.4993], ["O", 0.4099, 0.424, 0.9109], ["Si", 0.0582, 0.3978, 0.8217], ["Si", 0.3438, 0.5312, 0.929], ["O", 0.3853, 0.3204, 0.9798], ["O", 0.6628, 0.6372, 0.7431], ["O", 0.0687, 0.6263, 0.6838], ["O", 0.7336, 0.2871, 0.4897], ["O", 0.9929, 0.0199, 0.6578], ["Si", 0.7389, 0.5979, 0.9179], ["O", 0.3044, 0.0032, 0.7897], ["O", 0.4416, 0.0318, 0.49], ["O", 0.2267, 0.616, 0.6294], ["Si", 0.0139, 0.3459, 0.9042], ["Si", 0.7482, 0.6074, 0.6562], ["Si", 0.9842, 0.3742, 0.5592], ["Si", 0.3892, 0.9476, 0.7593], ["O", 0.6328, 0.0767, 0.8979], ["O", 0.1756, 0.9258, 0.6761], ["O", 0.8569, 0.01, 0.5296], ["O", 0.8579, 0.6628, 0.6756], ["O", 0.7836, 0.5444, 0.6177], ["O", 0.23, 0.7053, 0.8368], ["O", 0.6023, 0.5553, 0.8092], ["O", 0.2126, 0.4356, 0.5129], ["Ga", 0.7354, 0.9502, 0.8976], ["O", 0.062, 0.258, 0.9357], ["O", 0.6929, 0.9668, 0.8051], ["O", 0.3564, 0.4225, 0.756], ["O", 0.7367, 0.4665, 0.9075], ["Si", 0.3035, 0.8934, 0.6814], ["O", 0.8889, 0.3083, 0.8975], ["Ga", 0.6947, 0.8402, 0.6378], ["Si", 0.563, 0.9696, 0.586], ["O", 0.9083, 0.9092, 0.4632], ["O", 0.0685, 0.653, 0.8832], ["Si", 0.9658, 0.6974, 0.6997], ["O", 0.4892, 0.2243, 0.9224], ["O", 0.0333, 0.2272, 0.6461], ["Si", 0.6811, 0.6465, 0.7894], ["O", 0.2573, 0.0176, 0.5255], ["O", 0.6523, 0.8971, 0.7361], ["O", 0.927, 0.3894, 0.8245], ["Si", 0.5581, 0.7617, 0.8931], ["Si", 0.0249, 0.294, 0.7461], ["O", 0.5323, 0.7921, 0.9369], ["O", 0.2752, 0.8257, 0.8985], ["O", 0.8093, 0.6276, 0.8012], ["O", 0.9718, 0.6328, 0.4853], ["O", 0.388, 0.8364, 0.5177], ["O", 0.7685, 0.9217, 0.6724], ["Ga", 0.7697, 0.4061, 0.6023], ["O", 0.3575, 0.2172, 0.7862], ["O", 0.4411, 0.9957, 0.5674], ["O", 0.2502, 0.1378, 0.8463], ["Ga", 0.1323, 0.7992, 0.546], ["O", 0.6417, 0.7658, 0.8017], ["O", 0.9433, 0.6683, 0.7448], ["O", 0.7903, 0.0672, 0.7297], ["Si", 0.9413, 0.6156, 0.5316], ["O", 0.4222, 0.5897, 0.9596], ["O", 0.4842, 0.8878, 0.7847], ["O", 0.1621, 0.7974, 0.4957], ["O", 0.3285, 0.871, 0.7277], ["O", 0.7389, 0.4097, 0.5494], ["Ga", 0.1825, 0.16, 0.9411], ["O", 0.6554, 0.6691, 0.8909], ["O", 0.3796, 0.5806, 0.4994], ["O", 0.0283, 0.8202, 0.6301], ["Si", 0.4467, 0.3255, 0.572], ["Si", 0.6037, 0.5391, 0.7191], ["O", 0.013, 0.4712, 0.9171], ["O", 0.3885, 0.9903, 0.6693], ["Si", 0.3697, 0.4816, 0.7135], ["Si", 0.9948, 0.6047, 0.9176], ["O", 0.1482, 0.144, 0.992], ["O", 0.6056, 0.4292, 0.7458], ["O", 0.019, 0.9037, 0.5571], ["Si", 0.8708, 0.1163, 0.7625], ["O", 0.9255, 0.3123, 0.5221], ["O", 0.0976, 0.3235, 0.7857], ["Si", 0.1778, 0.0936, 0.4996], ["O", 0.4386, 0.1919, 0.6831], ["O", 0.4486, 0.738, 0.8664], ["Si", 0.8065, 0.956, 0.4907], ["Ga", 0.5778, 0.2901, 0.4966], ["O", 0.523, 0.2544, 0.5429], ["Si", 0.9616, 0.1234, 0.6307], ["O", 0.2789, 0.2544, 0.9149]]}, "definitions": "The barrier for holes is the channel's valence edge less the insulator's, and that for electrons is the insulator's conduction edge less the channel's. By our own rule, the glass's valence edge passes over one filled level for every 20 anions, which in oxides usually puts it 0.2 to 0.7 eV under the highest, and with nitrogen can put it further. Its conduction edge passes over up to as many empty levels that are spread over fewer than ten atoms.", "run_times": ["r²SCAN and HSE06 on the channel's crystal in our DFT code (8 atoms): 52 s on 16 vCPUs (AMD EPYC).", "melt, quench and vibrations of the glass with PET-MAD, 6 runs (116 atoms): 928 to 2,333 s each on 4 vCPUs (AMD EPYC, Intel Xeon).", "r²SCAN relaxation of the glass in our DFT code, 6 runs (116 atoms): 116 to 770 s each on 16 vCPUs (AMD EPYC, Intel Xeon).", "levels of the glass in our DFT code, once with HSE06 and twice with dielectric-dependent PBE0, 6 runs (116 atoms): 387 to 1,150 s each on 16 vCPUs (AMD EPYC, Intel Xeon).", "melt and quench of the insulator on the channel with PET-MAD, 10 runs (274 atoms): 625 to 1,544 s each on 16 vCPUs (AMD EPYC, Intel Xeon).", "r²SCAN relaxation of the stack in our DFT code, 10 runs (274 atoms): 348 to 526 s each on 16 vCPUs (AMD EPYC, Intel Xeon)."]}